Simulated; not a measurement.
{"formula": "K2ZrWN4", "space_group": "I-4", "property": "Bader charges", "method": {"name": "r²SCAN, with Bader's analysis of the density", "program": "our DFT code", "known_error": "In our tests on over 100 crystals, our DFT code's and VASP's mean charges of an element differed by 0.01 e in the median, and by about 0.3 e at most, in perchlorates, where our DFT code's match a calculation with all the electrons."}, "notes": ["A Bader charge is not an oxidation state: in a salt it's usually smaller, and in an alloy it also counts how the atoms share the space.", "Our own script averages the atoms' charges, and gives any maximum of the density on a bond between two like atoms of a non-metal or metalloid to those atoms.", "The values leave out spin–orbit coupling.", "The remaining notes are on the crystal's structure and ground state.", "The gap in r²SCAN is typically 20 to 30% too narrow, by our tests."], "values": {"mean_charges_e": {"K": 0.82, "Zr": 2.3, "W": 2.46, "N": -1.6}, "mean_basin_volumes_Å3": {"K": 20.7, "Zr": 13.4, "W": 12.8, "N": 20.3}}, "structure": {"cell": {"a": 5.867, "c": 8.661}, "sites": [["K", "2a", 0, 0, 0], ["K", "2c", 0, 0.5, 0.25], ["Zr", "2b", 0, 0, 0.5], ["W", "2d", 0, 0.5, 0.75], ["N", "8g", 0.1212, 0.2665, 0.6296]], "relaxed_in": "r²SCAN", "starting_structure": "a calculated one from the Open Quantum Materials Database"}, "ground_state": {"method": "r²SCAN", "program": "our DFT code", "energy_above_hull_meV_per_atom": 0, "magnetic_order": "none"}, "run_times": {"this_property": ["Our DFT code, r²SCAN single point with Bader charges (8 atoms, 245 k-points): 22 s on 4 vCPUs (Intel Xeon)."]}}